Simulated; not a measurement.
{"formula": "YPt4Al", "space_group": "Cmmm", "property": "optical response and colour of a metal", "method": {"name": "r²SCAN", "program": "dft", "known_error": "In our tests on 21 metals, its reflectance near 633 nm missed the measured one by 4 percentage points in the median, but by 19 to 28 in copper, TiN and AuAl₂, and in an earlier test by 38 in VN."}, "notes": ["The spectrum is that of independent particles, without local fields or spin–orbit coupling. The free electrons' damping isn't calculated, but taken as 0.1 eV. The transitions between bands are smeared by 0.1 eV, and their lifetimes, which would smooth peaks and dips, are left out.", "A reflectance is a flat surface's at normal incidence, and the colour is that of its mirror reflection in daylight. They and ε are means over polarisations. The film is free-standing and has that mean ε, and the sunlight is AM1.5G. The sphere is far smaller than the wavelength, and a value for a range is a mean over photon energy.", "The lowest plasmon is taken as the first energy at which ε₁ rises through zero with an ε₂ under 2, or under 5 if that zero is sharp."], "values": {"unscreened_plasma_energy_of_free_electrons_eV": 4.76, "least_unscreened_plasma_energy_over_polarisations_eV": 4.2, "polarisation_of_plasmon_and_onset": "along c", "lowest_plasmon_eV": null, "interband_onset_eV": null, "reflectance_percent": {"450 nm": 55, "550 nm": 58, "633 nm": 59, "650 nm": 59}, "permittivity_at_633_nm": {"ε1": -5.2, "ε2": 20}, "interband_ε2": {"0.5 eV": 96, "0.75 eV": 57, "1 eV": 41, "1.25 eV": 28, "1.5 eV": 21, "2 eV": 19, "3 eV": 9.7, "5 eV": 7.7}, "plasmonic_quality_−ε1/ε2_at_633_nm": 0.26, "colour_CIELAB": {"L*": 81, "a*": -1, "b*": 2, "C*": 3}, "sunlight_absorbed_by_an_opaque_piece_percent": 36, "daylight_through_a_10_nm_film_percent": 24, "width_of_hyperbolic_range_eV": 0.0, "absorption_of_a_small_sphere_in_water_um2_per_um3": {"400 to 700 nm": 18, "700 to 1350 nm": 5.3}, "mean_interband_ε2_from_800_to_2500_nm": 46}, "structure": {"cell": {"a": 5.493, "b": 8.652, "c": 4.426}, "sites": [["Y", "2a", 0, 0, 0], ["Pt", "4f", 0.25, 0.25, 0.5], ["Pt", "4i", 0, 0.3373, 0], ["Al", "2c", 0.5, 0, 0.5]], "relaxed_in": "r²SCAN", "starting_structure": "a guess, made by putting other elements into a known structure and scaling its cell"}, "ground_state": {"method": "r²SCAN", "program": "dft", "energy_above_hull_meV_per_atom": 42, "magnetic_order": "none"}, "notes_on_the_results": {"notes": ["The free electrons' plasma energy is 4.76 eV (4.6 along a, 4.2 along b and 5.4 along c). The plasmon is given for light polarised along c, where the crystal conducts best. That polarisation's ε₁ first rises through zero at 5.55 eV, but with an ε₂ of 3.7 that is too damped to count as a plasmon. With such a loss a zero counts only if its width is under a fifth of its energy, and this one's width is 2.18 eV. That polarisation has no plasmon up to 24 eV.", "Up to 8 eV, the mean ε₂ of the transitions between bands has a local peak of 96 at 0.5 eV. For light polarised along c, the ε₂ of the transitions between bands is already over 1 at 0.3 eV, the lowest energy that is looked at, so no onset is given.", "At 633 nm, by axis, ε is −3.5 + 28i along a, 0.32 + 14i along b and −12 + 18i along c. Depending on the polarisation, it reflects 61% along a, 47% along b and 68% along c, a contrast of 21 points.", "The absorption of a small sphere of it in water has no strong, clear peak between 0.5 and 5 eV, but rises to 63 μm² per μm³ by 5 eV. The sphere's plasmon needs ε₁ near −3.5 and a small ε₂.", "From 1.91 eV to 4.54 eV, ε₁ is negative for one polarisation and positive for another, and that is the widest of several such stretches. But to count as hyperbolic it has to be larger in size than ε₂ in both, and no such range is 0.05 eV wide. Within that stretch it comes nearest at 3.60 eV, where ε is −2.2 + 8.2i along a, 5.0 + 11i along b and −3.2 + 6.6i along c."]}, "run_times": {"this_property": ["r²SCAN single point with independent-particle optics (6 atoms, 576 k-points, 288-point k-mesh for the optics, 101 bands, k·p interpolation between the k-points): 69 s on 4 vCPUs (AMD EPYC)."]}}